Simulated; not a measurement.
{"formula": "Sr8CrRh3O16", "space_group": "I-42m", "property": "magnetic moments under pressure", "method": {"name": "r²SCAN, from cells of slightly less and more volume with the shape and atoms relaxed, at 0 K", "program": "dft", "known_error": "In our tests of r²SCAN on three strongly magnetic metals, the net moment's fall with pressure was within 12% of the measured one in two of them, but three times too small in YFe₂, and in 29 crystals whose d ln m/d ln V was 1 or more, another meta-GGA found no magnetic order in half, and typically differed by a factor of two in the rest."}, "notes": ["The remaining notes are on the crystal's structure and ground state.", "Without a U, r²SCAN can turn an insulating oxide or halide with moments into a metal.", "r²SCAN can give a metal moments that are too large, or that the real one lacks, and can choose the wrong order."], "caution": "The crystal's structure or ground state is in some doubt; see the notes after the results.", "structure": {"cell": {"a": 5.422, "c": 25.613}, "sites": [["Sr", "4e", 0, 0, 0.1743], ["Sr", "4e", 0, 0, 0.3247], ["Sr", "8h", 0, 0.5, 0.0721], ["Cr", "2a", 0, 0, 0], ["Rh", "2b", 0, 0, 0.5], ["Rh", "4d", 0, 0.5, 0.25], ["O", "4e", 0, 0, 0.0776], ["O", "4e", 0, 0, 0.42], ["O", "8h", 0, 0.5, 0.1693], ["O", "8i", 0.2003, 0.2003, 0.2497], ["O", "8i", 0.2455, 0.2455, 0]], "relaxed_in": "r²SCAN", "starting_structure": "a guess, made by putting other elements into another crystal's structure, and relaxing or resizing it with learned potentials"}, "values": {"log_moment_slope_with_log_volume": 0.91, "hydrostatic_bulk_modulus_GPa": 139}, "ground_state": {"method": "r²SCAN", "program": "dft", "energy_above_hull_meV_per_atom": 5, "magnetic_order": "ferrimagnetic", "kind_of_order_is_decided_in_this_method": false}, "notes_on_the_results": {"notes": ["With 2% less and more volume (steps of 0.02 in ln V), and the shape and atoms relaxed, in the same magnetic order, the pressure changes by +2.92 and −2.64 GPa, which is a bulk modulus of 139 GPa. Each 1% of volume changes a by 0.32% and c by 0.36%.", "The integral of the spin density's size, which is 0.19 μB per atom, changes by −1.93% when squeezed and by +1.69% when stretched, so d ln m/d ln V is 0.91. The net moment doesn't change.", "The remaining notes are on the crystal's structure and ground state.", "The magnetic order is undecided, since the lowest states are too close to rank with confidence.", "The ground state leaves out spin–orbit coupling, which is strong on Rh, and can change or remove the moments, and with them the order and any gap."]}, "run_times": {"this_property": ["r²SCAN relaxation in a fixed cell, 5 runs (28 atoms, 243 k-points, spin-polarised): from 64 s (2 steps) to 2.2 min (4 steps) on 16 vCPUs (AMD EPYC), summing to 8.1 min."]}}